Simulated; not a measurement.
{"formula": "Cs5PbS4", "space_group": "Pmmn", "property": "orbital make-up of the electronic states", "method": {"name": "r²SCAN+rVV10, with Löwdin's projections of the states", "program": "our DFT code", "known_error": "In our tests on 61 crystals, our DFT code and VASP agreed within 0.05 eV on a centre and 1 point on a share nine times in ten, but another choice of orbitals often changes a share by 10 to 60% of itself, and typically moves a centre by 0.1 eV, or by 0.3 for an early metal's d and 0.7 for a metal's p."}, "notes": ["Our DFT code projects the states on free atoms' orbitals, made orthogonal by Löwdin's method, and our own script averages over energy, so counts and shares are approximate.", "A shell's centre is the mean energy of the middle 80% of its filled states, over all its element's atoms, and its marks are the means around their 10% and 90% points. Its count includes its share of the bonds, so a formally empty shell has one too.", "Energies are from the valence-band top, and states are counted down to −17 eV. A shell may have gaps between its marks, so its centre is a mean and needn't be a level. Weight in a distant band can pull a mark far out, and the centre too.", "The shares of the highest filled and the lowest empty state are means over any states that are degenerate with them. Those within 0.3 eV can differ, since a flatter band nearby can outweigh that state.", "The rest of the states lies in shells that aren't named, such as most elements' outer s, or in no orbital, as between the atoms. Most metals' empty p shells aren't projected on, so their neighbours' counts and shares take in part of that weight.", "The empty d shell of Cs isn't projected on, so the other atoms' shares take in part of that weight.", "These states are calculated without spin–orbit coupling, which would split Cs 5p and Pb 6p.", "The remaining notes are on the crystal's structure and ground state.", "Without spin–orbit coupling, the gap in r²SCAN+rVV10 of a compound of Pb, Bi or Po can be far wider than the real one, as it is in PbTe and Bi₂Te₃.", "r²SCAN+rVV10 can choose the wrong magnetic order, or give one to a crystal that really has none."], "caution": "The crystal's structure or ground state is in some doubt; see the notes after the results.", "values": {"filled_shells": {"Cs 5p": {"electrons_per_atom": 6.0, "centre_eV": -9.21, "lower_mark_eV": -9.6, "upper_mark_eV": -8.9}, "Pb 6s": {"electrons_per_atom": 1.7, "centre_eV": -7.87, "lower_mark_eV": -12.4, "upper_mark_eV": -3.0}, "Pb 6p": {"electrons_per_atom": 1.8, "centre_eV": null, "lower_mark_eV": null, "upper_mark_eV": -2.6}, "S 3p": {"electrons_per_atom": 5.1, "centre_eV": -1.78, "lower_mark_eV": -3.4, "upper_mark_eV": -1.2}}, "shares_within_0.3_eV_of_the_valence_band_top_percent": {"S 3p": 68, "Pb 6s": 19, "the rest": 13}, "shares_within_0.3_eV_of_the_conduction_band_bottom_percent": {"S 3p": 68, "Pb 6s": 19, "the rest": 13}, "shares_of_the_highest_filled_state_percent": {"S 3p": 70, "Pb 6s": 20, "the rest": 10}, "shares_of_the_lowest_empty_state_percent": {"S 3p": 65, "Pb 6s": 18, "the rest": 18}}, "structure": {"origin_choice": 2, "cell": {"a": 9.93, "b": 10.669, "c": 8.299}, "sites": [["Cs", "2a", 0.25, 0.25, 0.1367], ["Cs", "8g", 0.0148, 0.5567, 0.2666], ["Pb", "2b", 0.25, 0.75, 0.7821], ["S", "4e", 0.25, 0.5404, 0.9624], ["S", "4f", 0.5214, 0.25, 0.3931]], "relaxed_in": "r²SCAN+rVV10", "starting_structure": "a calculated one from the Alexandria database"}, "ground_state": {"method": "r²SCAN+rVV10", "program": "our DFT code", "energy_above_hull_meV_per_atom": 101, "magnetic_order": "antiferromagnetic"}, "notes_on_the_results": {"notes": ["Part of Pb 6p lies far down, among the s bands, which pull its lower mark down to −11.9 eV, and can pull its centre too, which comes out at −4.24 eV, so neither is given as a value.", "The highest energy at which Cs 5p holds most of the states is −8.79 eV, and the next band begins 1.20 eV above that.", "The remaining notes are on the crystal's structure and ground state.", "Each spin is spread over several atoms or lies between them. The spin density's absolute value adds up to 1.06 μB per formula unit, and the moments within atomic spheres, without their signs, to 0.65. The state that counts as parallel spins has a net moment of 0.97 μB per formula unit.", "The ground state's band edges weren't searched for again with spin–orbit coupling, so its gap with that may be too wide."]}, "run_times": {"this_property": ["Our DFT code, r²SCAN+rVV10 single point with density of states (40 atoms, 3×3×3 k-mesh, 6×6×6 k-mesh for the density of states, spin-polarised): 8.7 min on 16 vCPUs (Intel Xeon)."]}}